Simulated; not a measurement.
{"formula": "SrCaZnP2", "space_group": "Cmc2_1", "property": "point defect", "of": {"defect": "P vacancy", "site": ["P", "4a", 0, 0.4235, 0.7988]}, "method": {"name": "HSE06 supercell at one k-point, with the atoms held where r²SCAN left them after a search in PBEsol, and corrected for its size", "program": "VASP 6.6.1, with our DFT code for the band gap and the permittivities, and pydefect 0.10.1 for the correction", "known_error": "Seven anion vacancies' levels were 0.5 eV from measured ones on average."}, "caution": "Some of these results are doubtful; see the notes after them.", "values": {"host_band_gap_eV": 1.0, "stable_charges": [2, 1, 0], "further_charges_may_be_stable": true, "transition_levels": [{"charges": "+2/+1", "above_valence_band_eV": 0.22, "below_conduction_band_eV": 0.79}, {"charges": "+1/0", "above_valence_band_eV": null, "below_conduction_band_eV": null}]}, "structure": {"cell": {"a": 4.075, "b": 16.369, "c": 7.348}, "sites": [["Sr", "4a", 0, 0.0315, 0], ["Ca", "4a", 0, 0.2065, 0.33], ["Zn", "4a", 0, 0.3789, 0.1061], ["P", "4a", 0, 0.171, 0.7285], ["P", "4a", 0, 0.4235, 0.7988]], "relaxed_in": "r²SCAN", "starting_structure": "a calculated one, made by putting other elements into a structure from the Materials Project or the Crystallography Open Database and relaxing it with the learned potential PET-OMat"}, "ground_state": {"method": "r²SCAN", "program": "our DFT code", "energy_above_hull_meV_per_atom": 62, "magnetic_order": "none"}, "notes_on_the_results": {"notes": ["Charges from +3 to +1 were calculated, in a supercell of 50 atoms whose images lie 11.0 Å apart. There, at one mean-value k-point, away from Γ, VASP relaxed seven defect structures with PBEsol, and then, with r²SCAN, the best at each charge that the defect held. A relaxation stops, often at its first step in the second functional, once it is predicted to gain under 4 meV more in the first or 8 meV in the second, and that gain is counted. One that runs out of steps may have up to 50 meV left. The size correction (after Kumagai and Oba) uses a static permittivity of 15.1 to 17.3 by axis. Of two sites it is on the one that is lowest at a charge of +3, by 0.50 eV in PBEsol. Its other charges were started only there, and on another site its levels may differ.", "VASP then ran HSE06 on three of the defect's structures and on the perfect cell, with the atoms held. Those are the states that were stable in r²SCAN or might become so, and the hybrid hasn't tested any other charge. The valence-band top is the perfect cell's highest level, moved by r²SCAN's step from its k-point to the true top, and the gap of 1.0 eV is HSE06's by our DFT code.", "As the Fermi level rises through the gap, the defect's charge goes from +2 to +1, then 0. (+2/+1) lies 0.22 eV above the valence-band top and 0.79 eV below the conduction-band bottom. (+1/0) isn't settled: at a charge of 0, its electron might trap itself in so polar a crystal, and no distortion that would trap it was calculated. It isn't known whether the defect can turn negative.", "Counting from the valence-band top, the study from r²SCAN's energies, in the same gap, has (+2/+1) at 0.15 eV; (+1/0) not settled.", "At a charge of +2, with one unpaired electron and 58% of the atoms' spin on two Zn, four Sr, one Ca and one P, its nearest Zn (at first 2.37 Å away) moves about 0.55 Å outwards. At a charge of +1, its nearest Zn (at first 2.37 Å away) moves about 0.2 Å inwards.", "That near the valence-band top, and at so high a charge, (+2/+1) may not lie in the gap at all, given the error of the correction for the cell's size.", "The remaining notes are on the crystal's structure and ground state.", "The crystal lies 62 meV per atom above another structure of this formula, one from OQMD in space group Cmc2_1 too but with its atoms arranged differently.", "At its size, the gap in r²SCAN is typically 20 to 40% too narrow, by our tests, and can be under half the real one."]}, "run_times": {"this_property": ["Our DFT code, r²SCAN single point (10 atoms, 48 k-points): 10 s on 4 vCPUs (AMD EPYC).", "Our DFT code, HSE06 single point with band energies (10 atoms, 80 k-points, bands at 2 k-points): 1.7 min on 16 vCPUs (AMD EPYC).", "Our DFT code, r²SCAN single point with band energies (10 atoms, 80 k-points, bands at 4 k-points): 14 s on 4 vCPUs (AMD EPYC).", "Our DFT code, r²SCAN DFPT Γ-point phonons, permittivity and Born charges with their ground state (10 atoms, 120 k-points, 630-point k-mesh for the density and further k-points of its own for the field's response): 1.8 min on 16 vCPUs (AMD EPYC).", "pydefect, finite-size charge corrections, 13 runs: 2 to 3 s each on 4 vCPUs, summing to 33 s.", "Its runs, timed or not, include those on the perfect crystal, and the semilocal search for the defect's structures."]}}